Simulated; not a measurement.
{"formula": "BiB2O4(OH)", "space_group": "P3_1", "property": "Raman spectrum", "method": {"name": "harmonic modes at Γ, from force constants, Born charges and Raman tensors by perturbation theory in r²SCAN, with Placzek's formula for a powder's areas at 532 nm and 300 K, off resonance", "program": "The DFT code, with our own scripts for the modes, their symmetries and their areas", "known_error": "In our tests on 40 insulators, half of 110 measured Raman lines were met within 1.4%, and nine in ten within 7%; the line of largest area was the one that is measured strongest in 8 of 10 crystals (whose spectra we took from memory), and no efficiency was set against a measured one."}, "notes": ["Strongest means of largest area. Widths aren't calculated, and a narrow line may stand taller.", "Only a few kinds of bond are examined in naming a mode's motion, so it may also stretch others.", "Polar modes are given at their transverse frequencies, with only the Raman area that is scattered within about 15 cm⁻¹ of those. Their longitudinal and oblique waves scatter at other frequencies, and are left out of the lines, the total and the shares.", "The vibrations are calculated without spin–orbit coupling, which can shift them with such heavy atoms.", "Stability away from Γ wasn't calculated.", "The remaining notes are on the crystal's structure and ground state.", "With spin–orbit coupling a gap in r²SCAN is usually too narrow, so it needn't be nearer the real one than the gap without."], "caution": "Some of these results are doubtful; see the notes after them.", "values": {"lines_allowed_by_symmetry": 52, "strongest_line_cm-1": 159, "strongest_line_percent_of_area": 12, "strongest_line_efficiency_1e-9_per_cm_per_sr": 89, "total_efficiency_1e-9_per_cm_per_sr": 760, "lines": [{"frequency_cm-1": 56, "symmetry": "A", "area_percent_of_strongest": 7, "kinetic_energy_and_motion": "Bi 89%"}, {"frequency_cm-1": 62, "symmetry": "E", "area_percent_of_strongest": 45, "kinetic_energy_and_motion": "Bi 85%"}, {"frequency_cm-1": 82, "symmetry": "A", "area_percent_of_strongest": 63, "kinetic_energy_and_motion": "Bi 64%, O 31%"}, {"frequency_cm-1": 100, "symmetry": "E", "area_percent_of_strongest": 67, "kinetic_energy_and_motion": "Bi 75%, O 22%"}, {"frequency_cm-1": 119, "symmetry": "E", "area_percent_of_strongest": 33, "kinetic_energy_and_motion": "O 70%, Bi 23%"}, {"frequency_cm-1": 120, "symmetry": "A", "area_percent_of_strongest": 44, "kinetic_energy_and_motion": "O 71%, Bi 21%"}, {"frequency_cm-1": 147, "symmetry": "E", "area_percent_of_strongest": 22, "kinetic_energy_and_motion": "O 51%, Bi 39%"}, {"frequency_cm-1": 159, "symmetry": "A", "area_percent_of_strongest": 100, "kinetic_energy_and_motion": "O 54%, Bi 43%"}, {"frequency_cm-1": 181, "symmetry": "A", "area_percent_of_strongest": 40, "kinetic_energy_and_motion": "O 84%"}, {"frequency_cm-1": 192, "symmetry": "A", "area_percent_of_strongest": 4, "kinetic_energy_and_motion": "O 88%"}, {"frequency_cm-1": 210, "symmetry": "E", "area_percent_of_strongest": 8, "kinetic_energy_and_motion": "O 90%"}, {"frequency_cm-1": 249, "symmetry": "E", "area_percent_of_strongest": 8, "kinetic_energy_and_motion": "O 85%"}, {"frequency_cm-1": 287, "symmetry": "A", "area_percent_of_strongest": 17, "kinetic_energy_and_motion": "O 89%"}, {"frequency_cm-1": 295, "symmetry": "E", "area_percent_of_strongest": 10, "kinetic_energy_and_motion": "O 91%"}, {"frequency_cm-1": 312, "symmetry": "A", "area_percent_of_strongest": 6, "kinetic_energy_and_motion": "O 88%"}, {"frequency_cm-1": 324, "symmetry": "E", "area_percent_of_strongest": 5, "kinetic_energy_and_motion": "O 90%"}, {"frequency_cm-1": 369, "symmetry": "A", "area_percent_of_strongest": 24, "kinetic_energy_and_motion": "O 94%"}, {"frequency_cm-1": 375, "symmetry": "E", "area_percent_of_strongest": 3, "kinetic_energy_and_motion": "O 93%"}, {"frequency_cm-1": 381, "symmetry": "A", "area_percent_of_strongest": 5, "kinetic_energy_and_motion": "O 90%"}, {"frequency_cm-1": 465, "symmetry": "E", "area_percent_of_strongest": 5, "kinetic_energy_and_motion": "O 88%"}, {"frequency_cm-1": 475, "symmetry": "A", "area_percent_of_strongest": 29, "kinetic_energy_and_motion": "O 88%"}, {"frequency_cm-1": 526, "symmetry": "E", "area_percent_of_strongest": 3, "kinetic_energy_and_motion": "O 90%"}, {"frequency_cm-1": 539, "symmetry": "A", "area_percent_of_strongest": 5, "kinetic_energy_and_motion": "O 80%, B 18%"}, {"frequency_cm-1": 549, "symmetry": "E", "area_percent_of_strongest": "<1", "kinetic_energy_and_motion": "O 87%"}, {"frequency_cm-1": 591, "symmetry": "A", "area_percent_of_strongest": 9, "kinetic_energy_and_motion": "O 85%"}, {"frequency_cm-1": 595, "symmetry": "E", "area_percent_of_strongest": 6, "kinetic_energy_and_motion": "O 79%, B 17%"}, {"frequency_cm-1": 624, "symmetry": "A", "area_percent_of_strongest": 8, "kinetic_energy_and_motion": "O 79%, B 19%"}, {"frequency_cm-1": 647, "symmetry": "A", "area_percent_of_strongest": 14, "kinetic_energy_and_motion": "O 71%, B 21%"}, {"frequency_cm-1": 651, "symmetry": "E", "area_percent_of_strongest": 2, "kinetic_energy_and_motion": "O 70%, B 27%"}, {"frequency_cm-1": 699, "symmetry": "E", "area_percent_of_strongest": 9, "kinetic_energy_and_motion": "O 83%, B 16%"}, {"frequency_cm-1": 708, "symmetry": "A", "area_percent_of_strongest": 7, "kinetic_energy_and_motion": "O 80%"}, {"frequency_cm-1": 725, "symmetry": "A", "area_percent_of_strongest": 6, "kinetic_energy_and_motion": "H 75%, O 19%; turns OH groups"}, {"frequency_cm-1": 745, "symmetry": "E", "area_percent_of_strongest": 6, "kinetic_energy_and_motion": "O 57%, B 23%, H 21%"}, {"frequency_cm-1": 769, "symmetry": "E", "area_percent_of_strongest": 1, "kinetic_energy_and_motion": "H 59%, O 30%; turns OH groups"}, {"frequency_cm-1": 838, "symmetry": "E", "area_percent_of_strongest": 16, "kinetic_energy_and_motion": "O 46%, B 45%; stretches B–O"}, {"frequency_cm-1": 845, "symmetry": "A", "area_percent_of_strongest": 22, "kinetic_energy_and_motion": "O 56%, B 37%; stretches B–O"}, {"frequency_cm-1": 899, "symmetry": "A", "area_percent_of_strongest": 9, "kinetic_energy_and_motion": "B 68%, O 30%; stretches B–O"}, {"frequency_cm-1": 902, "symmetry": "E", "area_percent_of_strongest": 16, "kinetic_energy_and_motion": "B 50%, O 45%; stretches B–O"}, {"frequency_cm-1": 912, "symmetry": "A", "area_percent_of_strongest": 3, "kinetic_energy_and_motion": "B 55%, O 44%; stretches B–O"}, {"frequency_cm-1": 927, "symmetry": "E", "area_percent_of_strongest": 3, "kinetic_energy_and_motion": "O 56%, B 43%; stretches B–O"}, {"frequency_cm-1": 933, "symmetry": "A", "area_percent_of_strongest": 1, "kinetic_energy_and_motion": "B 52%, O 48%; stretches B–O"}, {"frequency_cm-1": 970, "symmetry": "E", "area_percent_of_strongest": 20, "kinetic_energy_and_motion": "B 60%, O 38%; stretches B–O"}, {"frequency_cm-1": 982, "symmetry": "A", "area_percent_of_strongest": 10, "kinetic_energy_and_motion": "B 86%; stretches B–O"}, {"frequency_cm-1": 989, "symmetry": "A", "area_percent_of_strongest": 7, "kinetic_energy_and_motion": "B 79%, O 21%; stretches B–O"}, {"frequency_cm-1": 1016, "symmetry": "E", "area_percent_of_strongest": 7, "kinetic_energy_and_motion": "B 82%, O 17%; stretches B–O"}, {"frequency_cm-1": 1060, "symmetry": "E", "area_percent_of_strongest": 35, "kinetic_energy_and_motion": "B 68%, O 27%; stretches B–O"}, {"frequency_cm-1": 1073, "symmetry": "A", "area_percent_of_strongest": 4, "kinetic_energy_and_motion": "B 50%, O 49%; stretches B–O"}, {"frequency_cm-1": 1116, "symmetry": "E", "area_percent_of_strongest": 5, "kinetic_energy_and_motion": "B 56%, O 42%; stretches B–O"}, {"frequency_cm-1": 1241, "symmetry": "E", "area_percent_of_strongest": 11, "kinetic_energy_and_motion": "H 77%; turns OH groups"}, {"frequency_cm-1": 1246, "symmetry": "A", "area_percent_of_strongest": 10, "kinetic_energy_and_motion": "H 84%; turns OH groups"}, {"frequency_cm-1": 3524, "symmetry": "A", "area_percent_of_strongest": 40, "kinetic_energy_and_motion": "H 94%; stretches O–H"}, {"frequency_cm-1": 3574, "symmetry": "E", "area_percent_of_strongest": 14, "kinetic_energy_and_motion": "H 94%; stretches O–H"}], "optical_modes_by_where_symmetry_allows_them": {"Raman and infrared": "26A + 26E"}, "mean_electronic_permittivity": 3.92}, "structure": {"cell": {"a": 6.688, "c": 6.681}, "sites": [["Bi", "3a", 0.0505, 0.4328, 0], ["H", "3a", 0.5681, 0.2388, 1.0093], ["B", "3a", 0.1105, 0.103, 0.402], ["B", "3a", 0.3899, 0, 0.2156], ["O", "3a", 0.0125, 0.0677, 0.9293], ["O", "3a", 0.1335, 0.3353, 0.4081], ["O", "3a", 0.144, 0.5765, 0.6929], ["O", "3a", 0.3405, 0.1487, 0.3438], ["O", "3a", 0.5455, 0.3968, 0.7694]], "relaxed_in": "r²SCAN", "starting_structure": "a calculated one from the Materials Cloud three-dimensional crystals database, as copied in the data set Massive Atomic Diversity"}, "ground_state": {"method": "r²SCAN", "program": "dft", "energy_above_hull_meV_per_atom": 5, "magnetic_order": "none"}, "notes_on_the_results": {"notes": ["The line at 100 cm⁻¹ is 67% as strong as the strongest, so the calculation's error could make them change places.", "In the vibration at 159 cm⁻¹, with the largest move of an atom taken as 0.1 Å, the first-order changes of length include −0.03 to +0.05 Å for Bi–O (2.20 to 2.62 Å long, and changing most at 2.62).", "For the three strongest lines, the sites with at least 15% of the kinetic energy are: Bi (43%), O2 (22%) and O1 (19%) in the A line at 159 cm⁻¹; Bi (75%) in the E line at 100 cm⁻¹; Bi (64%) in the A line at 82 cm⁻¹. An element's sites are numbered in the structure's order.", "The remaining notes are on the crystal's structure and ground state.", "Without spin–orbit coupling, a wide gap in r²SCAN of an oxide of Bi is typically within about 10% of the measured edge of absorption."]}, "run_times": {"this_property": ["r²SCAN DFPT Γ-point phonons, permittivity and Born charges with their ground state (27 atoms, 4×4×4 k-mesh, further k-points of its own for the field's response): 65 s on 16 vCPUs (AMD EPYC).", "r²SCAN DFPT Raman tensors and χ⁽²⁾ with their ground state (27 atoms, 3×3×3 k-mesh, 4×4×4 k-mesh for the density and further k-points of its own for the field's response): 96 s on 16 vCPUs (AMD EPYC).", "Together these used 43 vCPU-minutes."]}}